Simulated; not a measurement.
{"formula": "Ca2Rh3PdAs4", "space_group": "P-4m2", "property": "orbital make-up of the electronic states", "method": {"name": "r²SCAN, with Löwdin's projections of the states", "program": "our DFT code", "known_error": "In our tests on 61 crystals, our DFT code and VASP agreed within 0.05 eV on a centre and 1 point on a share nine times in ten, but another choice of orbitals often changes a share by 10 to 60% of itself, and typically moves a centre by 0.1 eV, or by 0.3 for an early metal's d and 0.7 for a metal's p."}, "notes": ["Our DFT code projects the states on free atoms' orbitals, made orthogonal by Löwdin's method, and our own script averages over energy, so counts and shares are approximate.", "A shell's centre is the mean energy of the middle 80% of its filled states, over all its element's atoms, and its marks are the means around their 10% and 90% points. Its count includes its share of the bonds, so a formally empty shell has one too.", "Energies are from the Fermi level, and states are counted down to −12 eV, or −17 for As 4s and As 4p. A shell may have gaps between its marks, so its centre is a mean and needn't be a level. Weight in a distant band can pull a mark far out, and the centre too.", "Densities of states are of both spins, and are converged to about 5%, except beside narrow peaks and in dips. Those at the Fermi level are averaged over about 0.1 eV, so beside a steep edge they take in its tail.", "The rest of the states lies in shells that aren't named, such as most elements' outer s, or in no orbital, as between the atoms. Most metals' empty p shells aren't projected on, so their neighbours' counts and shares take in part of that weight.", "The empty d shell of Ca is projected on for the shares, and not for the counts.", "The d shell of Ca is wide enough to take in part of the neighbours' states, so its weight at the Fermi level can be too high."], "values": {"filled_shells": {"Rh 4d": {"electrons_per_atom": 8.4, "centre_eV": -2.89, "lower_mark_eV": -5.3, "upper_mark_eV": -1.0}, "Pd 4d": {"electrons_per_atom": 9.3, "centre_eV": -3.58, "lower_mark_eV": -5.3, "upper_mark_eV": -1.8}, "As 4s": {"electrons_per_atom": 1.6, "centre_eV": -11.89, "lower_mark_eV": -12.9, "upper_mark_eV": -6.7}, "As 4p": {"electrons_per_atom": 3.7, "centre_eV": -4.13, "lower_mark_eV": -6.1, "upper_mark_eV": -0.8}}, "states_at_the_fermi_level_per_eV_per_atom": 0.58, "mean_states_per_eV_per_atom_in_ranges_from_the_fermi_level": {"−1.5 to 0 eV": 0.59, "−0.3 to 0 eV": 0.58, "0 to 0.3 eV": 0.53, "0 to 1.5 eV": 0.38}, "shares_at_the_fermi_level_percent": {"Rh 4d": 41, "As 4p": 29, "Ca 3d": 11, "Pd 4d": 8, "As 4s": 5, "the rest": 6}, "states_at_the_fermi_level_per_eV_per_atom_of_its_element": {"Ca 3d": 0.31, "Rh 4d": 0.8, "Pd 4d": 0.45, "As 4s": 0.069, "As 4p": 0.42}}, "structure": {"cell": {"a": 4.331, "c": 9.736}, "sites": [["Ca", "2g", 0, 0.5, 0.2571], ["Rh", "1a", 0, 0, 0], ["Rh", "2g", 0, 0.5, 0.6165], ["Pd", "1b", 0.5, 0.5, 0], ["As", "1c", 0.5, 0.5, 0.5], ["As", "1d", 0, 0, 0.5], ["As", "2g", 0, 0.5, 0.8653]], "relaxed_in": "r²SCAN", "starting_structure": "a calculated one from the Alexandria database"}, "ground_state": {"method": "r²SCAN", "program": "our DFT code", "energy_above_hull_meV_per_atom": 63, "magnetic_order": "none"}, "notes_on_the_results": {"notes": ["Within 1.5 eV of the Fermi level the density of states, per eV and atom and averaged over about 0.1 eV, is highest (0.69) at −0.45 eV. Within 1.5 eV of the Fermi level it is lowest (0.23) at +1.25 eV."]}, "run_times": {"this_property": ["Our DFT code, r²SCAN single point with density of states, 2 runs (10 atoms, 256 k-points, 1,575-point k-mesh for the density of states): 31 to 36 s each on 16 vCPUs (AMD EPYC).", "Of these, the runs added for the analysis of the shells (methods run: r²SCAN) used 9.6 vCPU-minutes.", "Of these, the runs added for the analysis of the Fermi level (methods run: r²SCAN) used 8.3 vCPU-minutes.", "A calculation may also rest on runs that weren't added for it."]}}